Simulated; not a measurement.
{"formula": "CaCu4Ag8", "space_group": "I4/mmm", "property": "plasma frequency and Fermi velocity", "method": {"name": "r²SCAN", "program": "The DFT code and BoltzTraP2 26.3.1", "known_error": "In our tests on 28 metals, its plasma frequencies missed the measured ones by 13% in the median and were mostly too high, most of all in the magnets Fe and FeSn, at 1.7 and 2.6 times the measured."}, "notes": ["BoltzTraP2 interpolated the bands from 11146 irreducible k-points. The sums over the Fermi surface are at 300 K, without spin–orbit coupling. The plasma frequency is Drude's, unscreened. All electrons are taken to have one mean free path λ, which isn't calculated. Correlations that make electrons heavier are left out."], "values": {"plasma_frequency_eV": 6.7, "rms_fermi_velocity_1e5_m_per_s": 9.72, "resistivity_times_mean_free_path_1e-16_ohm_m2": 11.0, "lowest_plasma_frequency_eV": 6.4, "highest_plasma_frequency_eV": 6.84, "resistivity_times_mean_free_path_along_best_axis_1e-16_ohm_m2": 10.9, "resistivity_times_mean_free_path_along_worst_axis_1e-16_ohm_m2": 11.3}, "structure": {"cell": {"a": 9.2, "c": 5.105}, "sites": [["Ca", "2a", 0, 0, 0], ["Cu", "8f", 0.25, 0.25, 0.25], ["Ag", "8i", 0.3481, 0, 0], ["Ag", "8j", 0.2816, 0.5, 0]], "relaxed_in": "r²SCAN", "starting_structure": "a calculated one from the Alexandria database"}, "ground_state": {"method": "r²SCAN", "program": "dft", "energy_above_hull_meV_per_atom": 39, "magnetic_order": "none"}, "notes_on_the_results": {"notes": ["The plasma frequency is 6.84 eV in the ab plane and 6.40 along c, with a root mean square of 6.70. On their own k-mesh, these sums have 0.30 states per eV and atom at the Fermi level.", "The resistivity times λ is 10.9 × 10⁻¹⁶ Ω m² in the ab plane and 11.3 along c, with a harmonic mean of 11.0."]}, "run_times": {"this_property": ["r²SCAN single point with band energies (13 atoms, 256 k-points, bands at 46 k-points): 65 s on 4 vCPUs (Intel Xeon).", "r²SCAN single point with band energies, 37 runs (13 atoms, 256 k-points): from 21 s (bands at 612 k-points) to 81 s (bands at 656 k-points) on 16 vCPUs, summing to 31 min.", "BoltzTraP2, band interpolation and Boltzmann transport, 5 runs (13 atoms): from 11 s (6 bands, 46 irreducible k-points) to 29 s (7 bands, 1,570 irreducible k-points) on 4 vCPUs (AMD EPYC), summing to 90 s.", "BoltzTraP2, band interpolation and Boltzmann transport, 2 runs (13 atoms, 7 bands): 94 s (4,284 irreducible k-points) and 11 min (11,146 irreducible k-points) on 32 vCPUs (Intel Xeon).", "Together these used 15 vCPU-hours."]}}